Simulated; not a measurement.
{"formula": "HfTi2AgN", "space_group": "P4/mmm", "property": "electric field gradients and quadrupole couplings", "method": {"name": "r²SCAN", "program": "dft", "known_error": "In our tests on 74 crystals, none a known magnet or with a U, 83 quadrupole couplings lay typically 10% from the measured ones, but small ones can be far off, and in four salts with nearly degenerate d orbitals Fe's Mössbauer splittings were mostly 1.6 to 3 times too large."}, "notes": ["The gradients are for atoms at rest. Vzz is the tensor's principal value of largest size. A coupling is the size of eQVzz/h, for the isotope's tabulated quadrupole moment Q (Stone, IAEA, INDC(NDS)-0833, 2021).", "Spin–orbit coupling is left out, which can move the gradients at and beside Hf. In our tests it moved some heavy elements' by next to nothing, and Bi's in Bi₂Se₃ by over half.", "The gradients are those of the magnetic state, whose order, uneven filling of the orbitals or slight distortion can give a site a gradient or an asymmetry that the structure's symmetry forbids. Where it makes a site's atoms differ, the largest is given. An NQR line leaves out the hyperfine field of that order, which would split it."], "caution": "Some of these results are doubtful; see the notes after them.", "structure": {"cell": {"a": 4.138, "c": 4.422}, "sites": [["Hf", "1a", 0, 0, 0], ["Ti", "2e", 0, 0.5, 0.5], ["Ag", "1c", 0.5, 0.5, 0], ["N", "1b", 0, 0, 0.5]], "relaxed_in": "r²SCAN", "starting_structure": "a calculated one from the Alexandria database"}, "values": {"sites": {"Hf": {"Vzz_1e21_V_per_m2": -25.2, "asymmetry": 0.0, "isotope": "177Hf", "quadrupole_coupling_size_MHz": 2050, "highest_NQR_line_MHz": 439}, "Ti": {"Vzz_1e21_V_per_m2": -7.69, "asymmetry": 0.06, "isotope": "49Ti", "quadrupole_coupling_size_MHz": 45.9, "highest_NQR_line_MHz": 9.84}, "Ag": {"Vzz_1e21_V_per_m2": 0.48, "asymmetry": 0.0}, "N": {"Vzz_1e21_V_per_m2": 0.53, "asymmetry": 0.0, "Vzz_axis": "along c (towards a neighbouring Hf)", "isotope": "14N", "quadrupole_coupling_size_MHz": 0.263, "highest_NQR_line_MHz": 0.197}}}, "ground_state": {"method": "r²SCAN", "program": "dft", "energy_above_hull_meV_per_atom": 77, "magnetic_order": "antiferromagnetic"}, "notes_on_the_results": {"notes": ["By Löwdin's projections, N's p orbital along the axis of Vzz holds 1.43 electrons, and the two across it 1.43 each on average. These counts move charge from anions to cations, so they compare only between sites with like neighbours, and to about 0.03 electron. In our tests an imbalance of under 0.2 electron followed the gradient poorly.", "At Hf, Ti and Ag, a coarser mesh of k-points may change the gradient by up to a quarter, or by 0.04 × 10²¹ V/m² where it is small.", "The remaining notes are on the crystal's structure and ground state.", "DFT often gives a metal weak moments that the real one lacks, so this one's may not be real."]}, "run_times": {"this_property": ["r²SCAN single point with electric field gradients, 2 runs (10 atoms, spin-polarised): 23 s (1,210 k-points) and 47 s (2,700 k-points) on 16 vCPUs (AMD EPYC).", "r²SCAN single point (10 atoms, 576 k-points, spin-polarised): 53 s on 4 vCPUs (AMD EPYC).", "Together these used 22 vCPU-minutes."]}}